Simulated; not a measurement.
{"formula": "AgInTiS3", "space_group": "Cmcm", "property": "lattice thermal conductivity", "of": {"temperature_K": 300}, "method": {"name": "harmonic phonons by finite displacements in r²SCAN", "program": "Our DFT code for the forces and phonopy 4.13 for the interpolation, with our own scripts for the force constants and sums", "known_error": "In our tests of r²SCAN, 11 of 136 crystals with a measured structure had an imaginary mode, and in 7 crystals whose lowest mode was at 20i to 73i cm⁻¹, VASP's lay within 9 cm⁻¹ of it."}, "notes": ["In a metal an imaginary mode can depend on the functional: in our test on a compound without moments, one of about 70i cm⁻¹ in r²SCAN was a real 75 in PBEsol.", "The k-points can move a metal's low modes far: in our tests a denser mesh raised one by half in one metal, and made a large imaginary one real in another.", "Wavevectors q are in the reciprocal axes of the conventional cell.", "The remaining notes are on the crystal's structure and ground state.", "r²SCAN puts Cu's and Ag's filled d levels too high, so such a compound's gap is typically 0.6 to 1.1 eV too narrow, and can close."], "caution": "Some of these results are doubtful; see the notes after them.", "structure": {"cell": {"a": 3.495, "b": 15.284, "c": 9.709}, "sites": [["Ag", "4c", 0, 0.3066, 0.25], ["In", "4c", 0, 0.6625, 0.25], ["Ti", "4a", 0, 0, 0], ["S", "4c", 0, 0.0356, 0.25], ["S", "8f", 0, 0.3915, 0.0318]], "relaxed_in": "r²SCAN", "starting_structure": "a calculated one from the Open Quantum Materials Database"}, "values": {"conductivity_W_per_m_K": null}, "ground_state": {"method": "r²SCAN", "program": "our DFT code", "energy_above_hull_meV_per_atom": 97, "magnetic_order": "none"}, "notes_on_the_results": {"notes": ["No conductivity was calculated, since the Boltzmann equation needs every phonon to be real.", "With so small a gap the electrons are smeared by 0.15 eV, as a metal's are, which can put some of them across it.", "There are imaginary modes at 4 of the 6 wavevectors that were calculated. The lowest calculated mode is 47i cm⁻¹ at q = (1/2, 1/2, 0). It has 99% of its kinetic energy on Ti, and moves the atoms mostly along c. Ti moves furthest. So the crystal, as calculated, would distort at 0 K, unless zero-point motion prevents it. Heat can make such a structure stable, which harmonic phonons can't show."]}, "run_times": {"this_property": ["Our DFT code, r²SCAN single point (12 atoms, 320 k-points): 52 s on 4 vCPUs (Intel Xeon).", "Our DFT code, r²SCAN single point, 56 runs: from 17 s (12 atoms, 320 k-points) to 2.4 min (24 atoms, 160 k-points) on 16 vCPUs, summing to 66 min.", "phonopy, phonon spectrum and thermal properties from given force constants (12 atoms): 2 s on 4 vCPUs (AMD EPYC).", "phonopy, phonon density of states from given force constants (12 atoms): 2 s on 4 vCPUs (AMD EPYC).", "Together these used 18 vCPU-hours."]}}